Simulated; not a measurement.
{"formula": "Sr3Ti2VO8", "space_group": "P-3m1", "property": "relaxed structure and formation energy", "method": {"name": "r²SCAN+U (U = 1.4 eV on Ti and 1 eV on V)", "program": "dft", "known_error": "On oxides and halides with a U in our tests, it missed measured formation enthalpies by 0.03 eV per atom and volumes by 1% on average. Its competing phases and elements may have used any of our builds. Put on one zero, their energies agreed within 0.13 meV per atom in nine of ten, but about one magnetic run in fifty ended in another state."}, "notes": ["A learned potential took the relaxation's first steps, and DFT finished it. No distortion of lower symmetry was looked for, except any that an order of spins or orbitals brings, so the crystal may be unstable against one.", "The hull is built from a list of measured and predicted phases of these elements, in the same method. Most of those were relaxed by a learned potential and then loosely by DFT, which in a few left the potential's cell as it was.", "The energies of the metals with a U, and of O₂, F₂ and Cl₂, each have a shift that is fitted to measured formation enthalpies.", "A label such as Sr1 counts that element's sites, in the structure's order.", "The formation energy is relative to fcc Sr (ferromagnetic in r²SCAN, unlike the real metal; the moments lower that metal by about 8 meV per Sr atom), Ti's fitted energy, V's fitted energy and O₂'s fitted energy.", "Our list of phases has no other structure of this formula, so none was compared.", "Its gap is called direct or indirect in the zone of the magnetic cell, which is twice as large as the crystal's primitive cell and folds its bands.", "In our tests on oxides, the gap in r²SCAN with a U missed measured ones by 0.5 eV on average, and was about as often too wide as too narrow.", "r²SCAN+U can choose the wrong magnetic order, or give one to a crystal that really has none."], "caution": "Some of these results are doubtful; see the notes after them.", "structure": {"cell": {"a": 5.649, "c": 7.18}, "sites": [["Sr", "1a", 0, 0, 0], ["Sr", "2d", "1/3", "2/3", 0.3624], ["Ti", "2d", "1/3", "2/3", 0.7946], ["V", "1b", 0, 0, 0.5], ["O", "2d", "1/3", "2/3", 0.0425], ["O", "6i", 0.1656, 0.8344, 0.6847]], "relaxed_in": "r²SCAN+U (U = 1.4 eV on Ti and 1 eV on V)", "before_relaxation": {"source": "a calculated one from the Alexandria database", "space_group": "P-3m1", "cell": {"a": 5.731, "c": 7.239}, "sites": [["Sr", "1a", 0, 0, 0], ["Sr", "2d", "1/3", "2/3", 0.3594], ["Ti", "2d", "1/3", "2/3", 0.7935], ["V", "1b", 0, 0, 0.5], ["O", "2d", "1/3", "2/3", 0.0408], ["O", "6i", 0.1661, 0.8339, 0.6859]]}}, "values": {"formation_energy_eV_per_atom": -3.138, "energy_above_hull_meV_per_atom": 92, "band_gap_eV": 1.72, "gap_is_direct": false, "least_direct_gap_eV": 1.93, "density_g_per_cm3": 4.5, "volume_Å3_per_atom": 14.17, "magnetic_order": "antiferromagnetic", "kind_of_order_is_decided_in_this_method": true, "net_moment_μB_per_formula_unit": 0.0, "dimensions_of_bonding": 3, "is_polar": false, "nearest_neighbours_Å": {"Ti–O": 1.78, "V–O": 2.09, "Sr–O": 2.3}, "neighbours": {"Sr1": "12 O (6 at 2.78 and 6 at 3.28 Å) [distorted SrO₁₂ icosahedron]", "Sr2": "10 O (1 at 2.30 and 9 at 2.84 Å)", "Ti": "4 O (1 at 1.78 and 3 at 1.82 Å) [TiO₄ tetrahedron, angles 103 to 116°]", "V": "6 O at 2.09 Å [VO₆ octahedron, angles 84 to 96°]", "O1": "1 Ti at 1.78 Å and 4 Sr (1 at 2.30 and 3 at 3.28 Å)", "O2": "1 Ti at 1.82 Å, 1 V at 2.09 Å (Ti–O–V 166°) and 4 Sr (1 at 2.78 and 3 at 2.84 Å)"}, "shortest_distances_of_other_pairs_Å": {"Sr–Ti": 3.1, "Sr–V": 3.41, "Sr–Sr": 3.81, "Ti–V": 3.89}, "lowest_mixture_of_other_formulas": [{"formula": "Sr4Ti3O10", "space_group": "I4/mmm", "share_of_atoms": 0.809, "formation_energy_eV_per_atom": -3.425, "structure_is_from": "the Materials Project"}, {"formula": "SrV2O4", "space_group": "Pmmn", "share_of_atoms": 0.167, "formation_energy_eV_per_atom": -2.745, "structure_is_by_analogy": true}, {"formula": "V", "share_of_atoms": 0.024}], "energy_above_that_mixture_meV_per_atom": 92}, "notes_on_the_results": {"notes": ["Through its 12 O, Sr1 shares faces with 6 Sr and 2 V, edges with 6 Sr and 6 Ti, and corners with 6 Sr. Through its 10 O, Sr2 shares faces with 6 Sr, 1 Ti and 3 V, edges with 3 Ti, and corners with 9 Sr and 1 Ti. Through its 4 O, Ti shares a face with 1 Sr, edges with 6 Sr, and corners with 1 Sr and 3 V. Through its 6 O, V shares faces with 8 Sr, and corners with 6 Ti.", "The lowest calculated mixture of competing phases rests on the fitted energy of V, with which that metal's compounds are usually off by 0.1 eV for each of its atoms, and seldom by over 0.3. Alloys and other metal-rich compounds of V are left out in r²SCAN+U, and one of them might lower the mixture.", "Occupations of the d shells' natural orbitals, out of 1 for each spin, with U = 1.4 eV on Ti and 1 eV on V: Ti, majority 0.28, 0.26 × 2, 0.22, 0.21 and minority 0.27, 0.26 × 2, 0.21, 0.20; V, majority 0.95, 0.94 × 2, 0.16 × 2 and minority 0.14 × 2, 0.05 × 3."]}, "run_times": {"relaxation_and_ground_state": ["The learned potential PET-OMat, first guess at the structure, which DFT may not use (14 atoms): 12 s on 4 vCPUs (AMD EPYC).", "r²SCAN+U single point, 4 runs: from 8 s (14 atoms, 4×4×4 k-mesh, light settings) to 22 s (28 atoms, 32 k-points, spin-polarised, light settings) on 4 vCPUs (AMD EPYC), summing to 60 s.", "r²SCAN+U single point, 5 runs (spin-polarised): from 11 s (14 atoms, 243 k-points) to 25 s (28 atoms, 144 k-points) on 16 vCPUs (AMD EPYC), summing to 72 s.", "r²SCAN+U relaxation (14 atoms, 4×4×4 k-mesh, spin-polarised, 6 steps): 11 s on 16 vCPUs (AMD EPYC).", "r²SCAN+U single point with band energies, 3 runs (28 atoms, 144 k-points, spin-polarised): from 20 s (bands at 15 k-points) to 55 s (bands at 75 k-points) on 16 vCPUs (AMD EPYC), summing to 1.8 min.", "Together these used 55 vCPU-minutes."]}}